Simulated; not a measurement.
{"property": "capture of carriers at a defect's level", "host": "Hf₀.₅Zr₀.₅O₂ in hafnia's polar orthorhombic form, with Hf and Zr in alternate (001) planes", "formula": "HfZrO4", "space_group": "Pc", "defect": "La on a site of Zr next to N on a site of O", "symbol": "La_Zr–N_O", "level": "(0/-1)", "lies_on": "site 1 of O's 4 kinds (1 Hf and 2 Zr at a mean 2.11 Å in the crystal)", "method": "Every value is calculated by DFT, and not measured, in our plane-wave PAW DFT code. Each is under its method's name: the screened hybrid HSE06; DD-r²SCAN, which is r²SCAN with a share of 1/ε∞ = 0.205 of unscreened exact exchange; the middle-range hybrid HISS; or plain r²SCAN, whose gap is too narrow. The cell has 144 sites, on r²SCAN's lattice, with one mean-value k-point and smooth cutoffs centred on 510 eV (HSE06 and HISS) and 540 eV (DD-r²SCAN and r²SCAN). Each charge's start came from a search of many sites, shapes and spins in r²SCAN and HSE06, on an earlier build. HSE06 relaxed those starts. To find two states that a downhill path joins, one charge's structure is then given the other charge and relaxed. Each method relaxed both states at those spins, and followed each along the line through the minima, with closed shells kept unpolarised. Lower electronic states were searched for at both minima's structures, and not at the other points. The points take a looser SCF tolerance than the default, which moved a test's energy by under 0.2 meV. Where the carrier leaves its orbital on the defect, the difference of the two curves is extended as a straight line. Levels have Kumagai and Oba's correction (Phys. Rev. B 89, 195205), and count from that method's own band edges. The ions beyond the cell are added, as a second vibration that a point charge displaces, to the relaxation energies, Huang–Rhys factors, light, barriers and cross-sections. Cross-sections follow Alkauskas, Yan and Van de Walle (Phys. Rev. B 90, 075202), on each method's anharmonic curves. All take HSE06's electron–phonon coupling with the bands within 26 meV of the edge, uncorrected for the cell's charge, and a point charge's Sommerfeld factor at HSE06's harmonic mean mass. That analysis is by our own code. There is no spin–orbit coupling, dispersion term, vibrational entropy or narrowing of the gap by vibrations.", "lab_check": {"result": "This kind missed most of the marks that were set before it was compared with measurements. Only its levels passed. The figures are HSE06's, mostly for Si, Ge and GaN, and no gate oxide or silicon nitride was checked.", "levels": "Passed in HSE06 and DD-r²SCAN, and missed in the other two. 55 of 57 were found, and missed by 0.13 eV on average (10% of the gap), and by up to 0.67. DD-r²SCAN's missed by 0.13, HISS's by 0.18 and r²SCAN's by 0.28. Differences within a host missed by 0.14 eV, which is 90% of their mean size, though those over 0.2 eV had the right sign in 93% of pairs. The only three in oxides (Ga₂O₃ and ZnO) were all about 0.4 eV too shallow (34 to 71% of their depth). HSE06's gaps of GaN and AlN are 8% too narrow, and the other hybrids' 5 to 16% too wide. Oxides' gaps may be further off.", "relaxation_energies": "Missed. 20 were too large by 0.17 eV on average (53% of the measured mean), as an offset and not a factor, and the other hybrids' were larger still. In GaN about 0.07 eV of that comes from how the measured ones are defined. Changes within a host were good to 28%, and those over 0.1 eV had the right sign in 96% of pairs. Ten phonon energies were 37% too low, largely as they leave out the ions beyond the cell.", "light": "Missed. All 16 energies were too low, by 0.45 eV on average (17%; DD-r²SCAN's missed by 12% and HISS's by 11%) and by up to 1.3 in ZnO, though changes over 0.2 eV within a host all had the right sign. Ten widths in GaN were within 11% on average, but their order was unreliable.", "cross_sections": "Missed badly. 30 of 44 got a value. The 16 that release under three times their relaxation energy were off by a median factor of 10, and by up to 10⁵. The other 14 were off by a median factor of about 6,000, and by up to 10¹⁰ or more, nearly all too low, as were all 7 at attractive centres.", "barriers": "Missed. The cross-sections' own had a value for only 11, which missed by 0.02 eV on average, or as much as their size. Of the 16 classical barriers on the curves, 8 were under 0.1 eV, and the rest were 0.12 to 2.3 eV. So a high barrier or a small cross-section here doesn't show that the real capture is slow."}, "known_error": "A random sample, of 69 levels of 25 defects, was repeated in HSE06 in a cell about twice as large, at one k-point. In gaps over 2 eV the levels moved by 0.3% of the gap on average, the relaxation energies by 1.5% of their mean and the barriers by 5% of theirs. In narrower gaps those were 1.3%, 7% and 27%, the last mostly in a few cases. Cross-sections typically moved under twofold, but at worst by over 10⁵ (in Ge). By the later, fuller set of those repeats, about one in nine distances between the minima, and one in seven Huang–Rhys factors, moved by 10% or more. Searching 26 crossings in all coordinates changed their barriers by about 20% of their mean, and lowered 5 by over 0.1 eV. In a small cell, VASP's HSE06 repeated 172 sums of the two relaxation energies to 0.3% of their mean in the wider gaps, and to 0.5% in the narrower. In one more it ended in another electronic state, and was 55% higher. A barrier that rests on an extended curve is rough. Searching 61 defects again, with three times the random moves, found a lower state at 7 of their 183 stable charges (4%).", "definitions": "Q is the mass-weighted distance along the straight line from the higher charge's minimum (x = 0) to the lower's (x = 1). A charge's relaxation energy is its energy at the other's structure above its own minimum. Its phonon energy is from the cell's curvature along Q about that minimum, and its Huang–Rhys factor counts the phonons in its relaxation. A barrier on the curves is the least classical energy at which the two states meet, with the carrier at its band's edge. Tunnelling or a crossing off the line can make a real activation energy far lower, and a repulsive centre's field adds to it. Marcus's is (released − λ)²/4λ, for the mean relaxation energy λ, where the two are within twofold. A capture is inverted if it releases more than the final charge's relaxation energy. Light's energies are vertical ones, between the level and that band's edge. They're given where they lie in the gap and both charges keep the carrier on the defect, and don't show that it glows. A width is at half height, for a Gaussian. It takes one vibration along the line for all those in the cell, and so is narrower than they would give wherever soft and stiff ones both take part. A cross-section is for direct capture by many phonons alone, into one final structure, and is the coefficient over √(3kT/m), with the density-of-states mass. It leaves out capture through excited or hydrogen-like states, other vibrations, Auger capture and light, so a real one can be far larger. The carrier is taken to be in its band, though many oxides trap holes by themselves. A host's atom between the sites, with an empty site beside it, has sometimes just swung aside by about 1 Å, with its bonds whole. A small v is a vacancy.", "notes_with_values_in_HSE06_unless_they_name_another_method": ["In this host HSE06 traps a hole with no defect, about 0.35 eV from its band's edge. So a defect binds one only by as much as its level is deeper than that.", "Some of these results are doubtful; see the notes after them."], "band_gap_eV": {"HSE06": 5.62, "DD-r²SCAN": 6.33, "HISS": 6.49, "r²SCAN": 4.47}, "level_above_valence_band_eV": {"HSE06": 2.67, "DD-r²SCAN": 2.86, "HISS": 3.19, "r²SCAN": 1.73}, "distance_between_the_minima_u½Å": {"HSE06": 4.77, "DD-r²SCAN": 4.82, "HISS": 4.88, "r²SCAN": 4.79}, "longest_move_of_an_atom_Å": {"HSE06": 0.38, "DD-r²SCAN": 0.39, "HISS": 0.39, "r²SCAN": 0.37}, "part_of_each_relaxation_energy_from_ions_beyond_the_cell_eV": 0.29, "states": [{"charge": 0, "net_spin_μB": 0, "structure_in_HSE06": "One La lies 0.30 Å from a 7-fold site of Zr, with 7 O at 2.33 to 2.88 Å and 1 N at 2.45 Å. One N lies 0.75 Å from a 3-fold site of O, with 1 O at 1.51 Å, 2 Zr at 2.11 to 2.83 Å, 1 Hf at 2.13 Å and 1 La at 2.45 Å. Those two atoms are 2.45 Å apart. Of the host's other atoms, these have drawn together: Zr–O from 3.23 to 2.67 Å.", "relaxation_energy_eV": {"HSE06": 2.37, "DD-r²SCAN": 2.41, "HISS": 2.68, "r²SCAN": 1.86}, "phonon_energy_meV": {"HSE06": 47, "DD-r²SCAN": 46, "HISS": 50, "r²SCAN": 43}, "Huang_Rhys_factor": {"HSE06": 48.0, "DD-r²SCAN": 49.0, "HISS": 52.0, "r²SCAN": 40.0}}, {"charge": -1, "net_spin_μB": 1, "structure_in_HSE06": "One La lies on a 7-fold site of Zr, with 1 N at 2.23 Å and 7 O at 2.31 to 3.06 Å. One N lies 0.43 Å from a 3-fold site of O, with 1 Zr at 2.10 Å, 1 Hf at 2.12 Å, 1 La at 2.23 Å and 2 O at 2.25 to 2.58 Å. Those two atoms are 2.23 Å apart.", "relaxation_is_a_rough_one_from_an_extended_curve_in": "HSE06, DD-r²SCAN, HISS and r²SCAN", "relaxation_energy_eV": {"HSE06": 3.79, "DD-r²SCAN": 3.91, "HISS": 4.24, "r²SCAN": 3.46}, "phonon_energy_meV": {"HSE06": 32, "DD-r²SCAN": 32, "HISS": 33, "r²SCAN": 31}, "Huang_Rhys_factor": {"HSE06": 110.0, "DD-r²SCAN": 120.0, "HISS": 120.0, "r²SCAN": 110.0}}], "electron_capture": {"reaction": "La_Zr–N_O(0) + e⁻ → La_Zr–N_O(-1)", "centre": "neutral", "energy_released_eV": {"HSE06": 2.95, "DD-r²SCAN": 3.47, "HISS": 3.3, "r²SCAN": 2.74}, "barrier_rests_on_an_extended_curve_in": "HSE06, DD-r²SCAN, HISS and r²SCAN", "barrier_on_the_curves_eV": {"HSE06": 0.06, "DD-r²SCAN": 0.02, "HISS": 0.06, "r²SCAN": 0.04}, "Marcus's_barrier_eV": {"HSE06": 0.0, "DD-r²SCAN": 0.01, "HISS": 0.0, "r²SCAN": 0.0}, "absorbed_light_that_frees_the_carrier_eV": {"HSE06": 5.32, "DD-r²SCAN": 5.88, "HISS": 5.98}, "direct_multiphonon_cross_section_at_300_K_cm²": {"HSE06": 1.2e-15, "DD-r²SCAN": 4.9e-15, "HISS": 1e-15, "r²SCAN": 1.8e-15}, "its_range_among_the_hybrids_in_decades": 0.7, "in_HSE06": {"coupling_eV_per_u½Å": 0.015, "coupling_taken_at": "La_Zr–N_O(-1)", "Sommerfeld_factor_at_300_K": 1.0, "coefficient_at_300_K_cm³_per_s": 1e-08, "cross_section_cm²": {"150 K": 1e-15, "450 K": 1.3e-15}, "its_activation_energy_near_300_K_eV": 0.01}}, "hole_capture": {"reaction": "La_Zr–N_O(-1) + h⁺ → La_Zr–N_O(0)", "centre": "attractive", "energy_released_eV": {"HSE06": 2.67, "DD-r²SCAN": 2.86, "HISS": 3.19, "r²SCAN": 1.73}, "barrier_on_the_curves_eV": {"HSE06": 0.03, "DD-r²SCAN": 0.08, "HISS": 0.09, "r²SCAN": 0.01}, "Marcus's_barrier_eV": {"HSE06": 0.01, "DD-r²SCAN": 0.01, "HISS": 0.01, "r²SCAN": 0.08}, "emitted_light_eV": {"HSE06": 0.3, "DD-r²SCAN": 0.45, "HISS": 0.52}, "doubts_on_the_cross_section": "In HSE06, DD-r²SCAN and HISS the curves cross close to the minimum at which the coupling was taken, where a coupling that is linear in the move vanishes, so the cross-section may be off tenfold or more, mostly by being too small. An attractive centre often captures much faster through its hydrogen-like states.", "direct_multiphonon_cross_section_at_300_K_cm²": {"HSE06": 8.7e-16, "DD-r²SCAN": 4.4e-16, "HISS": 3.5e-16}, "its_range_among_the_hybrids_in_decades": 0.4, "in_HSE06": {"coupling_eV_per_u½Å": 0.019, "coupling_taken_at": "La_Zr–N_O(-1)", "Sommerfeld_factor_at_300_K": 9.0, "coefficient_at_300_K_cm³_per_s": 6.4e-09, "cross_section_cm²": {"150 K": 1.1e-15, "450 K": 8.1e-16}, "its_activation_energy_near_300_K_eV": 0.0}}, "agreement_between_methods": {"the_level_lies": {"in the gap's lower half": "HSE06, DD-r²SCAN, HISS and r²SCAN"}, "the_lower_barrier_on_the_curves_is": {"neither, within 0.05 eV or both too high": "HSE06, HISS and r²SCAN", "the electron's": "DD-r²SCAN"}, "the_electron's_capture_is": {"not inverted": "HSE06, DD-r²SCAN, HISS and r²SCAN"}, "the_hole's_capture_is": {"inverted": "HSE06, DD-r²SCAN and HISS", "not inverted": "r²SCAN"}, "range_of_λ_among_the_hybrids_as_percent_of_its_mean": 12}, "atoms_in_HSE06": {"orbital_that_takes_the_carrier": "By Löwdin's projections at x = 0.5 and one k-point, which can make like atoms differ, it has 50% on N1 (mostly p), 25% on O1 (mostly p) and 10% on La1 (mostly d), and 2% on the half of the atoms that is furthest from the defect.", "bonds_and_near_distances_that_change_most_Å_from_0_to_-1": ["O1–N1 1.506 → 2.248", "Zr1–O11 2.671 → 3.169", "Hf2–O1 2.434 → 2.106", "Zr2–N1 2.835 → 3.064", "La1–N1 2.448 → 2.232", "O10–La1 2.880 → 3.055"], "columns": "atom | place at x = 0, in Å from the defect's middle | move to x = 1, in Å | moments at x = 0 and 1, in μB | Bader charges likewise", "nearest_atoms": ["La1 | -0.41 1.10 0.36 | -0.06 0.14 0.01 | 0.00 0.12 | 2.18 2.14", "N1 | 0.41 -1.10 -0.36 | -0.18 0.32 0.06 | 0.00 0.63 | -1.00 -1.30", "O1 | 0.94 -2.44 -0.80 | 0.08 -0.35 -0.13 | 0.00 0.12 | -1.01 -1.33", "Zr1 | 2.32 -1.23 0.54 | -0.19 -0.15 -0.17 | 0.00 0.02 | 2.68 2.68", "Hf1 | -0.31 -1.38 -2.34 | 0.05 -0.01 0.08 | 0.00 0.03 | 2.71 2.72", "O2 | 0.93 2.44 1.70 | 0.01 0.02 0.03 | 0.00 0.00 | -1.38 -1.38", "O3 | -2.44 0.23 -0.47 | -0.06 0.05 0.01 | 0.00 0.00 | -1.36 -1.35", "O4 | -1.21 0.26 2.42 | 0.01 0.04 0.03 | 0.00 0.00 | -1.36 -1.37", "O5 | 1.12 2.45 -1.00 | 0.02 0.03 0.01 | 0.00 0.00 | -1.38 -1.38", "O6 | -1.69 2.76 -0.97 | -0.03 0.05 -0.02 | 0.00 0.00 | -1.39 -1.39", "O7 | -1.83 2.71 1.68 | -0.03 0.05 0.02 | 0.00 0.02 | -1.38 -1.38", "O8 | -1.67 -2.41 -1.00 | 0.01 0.00 0.02 | 0.00 0.01 | -1.38 -1.38", "O9 | 0.88 -2.77 1.70 | -0.01 0.00 -0.05 | 0.00 0.01 | -1.39 -1.39", "O10 | 1.41 -0.23 2.14 | 0.07 -0.06 0.01 | 0.00 0.00 | -1.39 -1.39", "Zr2 | -0.60 -3.64 0.40 | 0.04 -0.03 -0.05 | 0.00 0.00 | 2.74 2.74", "Hf2 | 2.46 -3.72 -2.20 | -0.04 0.00 0.00 | 0.00 0.01 | 2.77 2.77", "O11 | 4.01 0.21 2.02 | 0.11 0.12 0.13 | 0.00 0.00 | -1.40 -1.39"]}, "curves_in_HSE06": {"columns": "x | Q in u½Å | the cell's energy in eV above its own minimum, of La_Zr–N_O(0) | of La_Zr–N_O(-1). Brackets mark a point that the curve leaves out, as one charge's electrons are changing their state there or before it, and a dash one that wasn't obtained.", "points": ["-0.49 | -2.34 | 2.676 | (5.643)", "-0.39 | -1.87 | 1.458 | (4.428)", "-0.28 | -1.34 | 0.633 | (3.608)", "-0.19 | -0.93 | 0.271 | (3.249)", "0.00 | 0.00 | 0.000 | (2.979)", "0.25 | 1.19 | 0.265 | 1.901", "0.50 | 2.39 | 0.826 | 0.772", "0.75 | 3.58 | 1.468 | 0.178", "1.00 | 4.77 | 2.085 | 0.000", "1.22 | 5.82 | 2.612 | 0.128", "1.47 | 7.02 | 3.331 | 0.619", "1.70 | 8.10 | 4.211 | 1.426", "1.92 | 9.17 | (5.398) | 2.617"]}, "host_crystal": {"primitive_cell_Å": ["0.0000 5.0511 0.0000", "-0.0077 0.0000 5.0781", "5.2654 0.0000 -0.0080"], "supercell_matrix": [[-2, 1, -1], [1, -2, -1], [-1, -2, 1]], "nearest_image_Å": 12.5, "means_over_directions_in_r²SCAN": {"optical_permittivity": 4.88, "static_permittivity": 23.6, "mean_longitudinal_optical_phonon_meV": 83}, "masses_of_one_band_and_valley_in_HSE06": {"electron": {"density_of_states": 1.8, "harmonic_mean": 1.8}, "hole": {"density_of_states": 2.5, "harmonic_mean": 1.7}}}, "notes_on_the_results": {"notes_with_values_in_HSE06_unless_they_name_another_method": ["At the other charge's structure La_Zr–N_O(0) has a lower electronic state than the one whose values are given: by 0.47 eV in HSE06 (net spin 2 μB), 0.48 eV in DD-r²SCAN (net spin 0 μB), 0.47 eV in HISS (net spin 0 μB) and 0.30 eV in r²SCAN (net spin 2 μB).", "This La_Zr–N_O(-1) lies 0.21 eV above the lowest that was found at that charge, which lies on site 3 of O's 4 kinds (2 Hf and 2 Zr at a mean 2.19 Å in the crystal). The level between the two charges' lowest states, which needs a change of site, is at 2.46 eV from the valence band's edge.", "La_Zr–N_O(-1) is never the lowest charge (a negative U), by at least 0.15 eV: 0 and -2 are equal at 2.31 eV from the valence band's edge, though their lowest states and its own aren't all on one kind of site.", "In the search for starts this pair at -1 lay above its separated parts at every Fermi level, so there it isn't bound, and would last only while they can't move."]}, "run_times": ["HSE06 relaxation and search for lower electronic states in our DFT code, 4 runs (144 atoms): 31 to 43 s each on one H100.", "HSE06 in our DFT code: both charges' relaxations, the points of both curves, and the searches for lower electronic states (144 atoms): 347 s on one H100.", "HSE06 relaxation of the perfect supercell, and band edges in the primitive cell, in our DFT code (144 atoms): 24 s on one H200.", "HSE06 electron–phonon couplings with the band edges in our DFT code (144 atoms): 106 s on one H100.", "DD-r²SCAN in our DFT code: both charges' relaxations, the points of both curves, and the searches for lower electronic states (144 atoms): 354 s on one H100.", "DD-r²SCAN relaxation of the perfect supercell, and band edges in the primitive cell, in our DFT code (144 atoms): 24 s on one H200.", "HISS in our DFT code: both charges' relaxations, the points of both curves, and the searches for lower electronic states (144 atoms): 369 s on one H100.", "HISS relaxation of the perfect supercell, and band edges in the primitive cell, in our DFT code (144 atoms): 34 s on one H200.", "r²SCAN in our DFT code: both charges' relaxations, the points of both curves, and the searches for lower electronic states (144 atoms): 1,732 s on 32 vCPUs (AMD EPYC 9755).", "r²SCAN relaxation of the perfect supercell, and band edges in the primitive cell, in our DFT code (144 atoms): 17 s on 32 vCPUs (AMD EPYC)."]}